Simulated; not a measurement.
{"formula": "Li7AsN4", "space_group": "P4_2/nmc", "property": "electric field gradients and quadrupole couplings", "method": {"name": "r²SCAN", "program": "dft", "known_error": "In our tests on 74 crystals, 83 quadrupole couplings of various elements lay typically 10% from the measured ones, and within 25% four times in five, though small ones can be far off."}, "notes": ["The gradients are for atoms at rest. Vzz is the tensor's principal value of largest size. A coupling is the size of eQVzz/h, for the isotope's tabulated quadrupole moment Q (Stone, IAEA, INDC(NDS)-0833, 2021). A site's number counts its element's sites in the structure's order.", "The remaining notes are on the crystal's structure and ground state.", "The gap in r²SCAN is typically 20 to 30% too narrow, by our tests."], "structure": {"origin_choice": 2, "cell": {"a": 6.701, "c": 4.83}, "sites": [["Li", "2a", 0.75, 0.25, 0.75], ["Li", "4d", 0.25, 0.25, 0.1527], ["Li", "8f", 0.0136, 0.9864, 0.25], ["As", "2b", 0.75, 0.25, 0.25], ["N", "8g", 0.25, 0.5241, 0.9631]], "relaxed_in": "r²SCAN", "starting_structure": "a guess, made by putting other elements into another crystal's structure, and relaxing or resizing it with learned potentials"}, "values": {"sites": {"Li1": {"Vzz_1e21_V_per_m2": 0.005, "asymmetry": 0.0, "isotope": "7Li", "quadrupole_coupling_size_MHz": 0.0053, "highest_NQR_line_MHz": 0.0027}, "Li2": {"Vzz_1e21_V_per_m2": -0.146, "asymmetry": 0.17, "isotope": "7Li", "quadrupole_coupling_size_MHz": 0.141, "highest_NQR_line_MHz": 0.071}, "Li3": {"Vzz_1e21_V_per_m2": -0.106, "asymmetry": 0.55, "isotope": "7Li", "quadrupole_coupling_size_MHz": 0.103, "highest_NQR_line_MHz": 0.054}, "As": {"Vzz_1e21_V_per_m2": 0.57, "asymmetry": 0.0, "Vzz_axis": "along c", "isotope": "75As", "quadrupole_coupling_size_MHz": 4.28, "highest_NQR_line_MHz": 2.14}, "N": {"Vzz_1e21_V_per_m2": 6.17, "asymmetry": 0.28, "isotope": "14N", "quadrupole_coupling_size_MHz": 3.05, "highest_NQR_line_MHz": 2.5}}}, "ground_state": {"method": "r²SCAN", "program": "dft", "energy_above_hull_meV_per_atom": 0, "magnetic_order": "none"}, "notes_on_the_results": {"notes": ["By Löwdin's projections, As's p orbital along the axis of Vzz holds 0.84 electrons, and the two across it 0.84 each on average. These counts move charge from anions to cations, so they compare only between sites with like neighbours, and to about 0.03 electron. In our tests an imbalance of under 0.2 electron followed the gradient poorly."]}, "run_times": {"this_property": ["r²SCAN single point with electric field gradients (24 atoms, 160 k-points): 12 s on 4 vCPUs (Intel Xeon).", "r²SCAN single point (24 atoms, 160 k-points): 17 s on 4 vCPUs (Intel Xeon).", "Together these used 1.9 vCPU-minutes."]}}